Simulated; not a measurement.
{"formula": "Rb2NaCrO4", "space_group": "P2_1", "property": "refractive index and optical absorption", "method": {"name": "r²SCAN+U by independent particles, moved to HSE06's gap, without excitons, local fields, phonons or spin–orbit coupling", "program": "dft", "known_error": "We have no test on magnets, and in our tests on 54 other crystals with direct gaps over 1.2 eV, it missed the refractive index measured below the gap by 3% on average."}, "notes": ["The onsets share the error of HSE06's gap. In our tests on 44 magnetic insulators of 3d metals, HSE06 missed the measured gap, mostly an edge of absorption, by 0.7 eV on average, and was usually too wide.", "Coordinates of k are in the reciprocal axes of the conventional cell.", "The remaining notes are on the crystal's structure and ground state.", "r²SCAN+U can choose the wrong magnetic order, or give one to a crystal that really has none.", "With a U, an order of the d orbitals can distort a crystal far more than it really does."], "caution": "Some of these results are doubtful; see the notes after them.", "structure": {"cell": {"a": 5.912, "b": 5.983, "c": 7.895, "beta": 92.78}, "sites": [["Rb", "2a", 0.1292, 0, 0.1744], ["Rb", "2a", 0.3062, 0.5029, 0.5138], ["Na", "2a", 0.382, 0.5012, 0.0295], ["Cr", "2a", 0.1984, 0.0024, 0.7442], ["O", "2a", 0.07, 0.4974, 0.1865], ["O", "2a", 0.2002, 0.0109, 0.53], ["O", "2a", 0.3361, 0.7737, 0.8271], ["O", "2a", 0.3414, 0.2322, 0.8214]], "relaxed_in": "r²SCAN+U (U = 1 eV on Cr)", "starting_structure": "a guess, made by putting other elements into another crystal's structure, and relaxing or resizing it with learned potentials"}, "values": {"refractive_index_at_long_wavelengths": 1.75, "electronic_permittivity": 3.06, "refractive_index_at_589_nm": 1.82, "refractive_index_at_589_nm_by_polarisation": {"at 24° from a": 1.79, "along b": 1.84, "at 27° from c": 1.84}, "birefringence_at_long_wavelengths": 0.028, "birefringence_at_589_nm": 0.054, "abbe_number": null, "onset_of_direct_absorption_at_1_per_μm_eV": 2.54, "onset_above_band_gap_eV": 0.08, "onset_of_direct_absorption_at_10_per_μm_eV": 2.55, "direct_absorption_at_589_nm_per_μm": 0, "efficiency_of_an_ideal_solar_cell_0.5_μm_thick_by_direct_absorption_percent": 4.2}, "ground_state": {"method": "r²SCAN+U", "program": "dft", "energy_above_hull_meV_per_atom": 0, "magnetic_order": "ferromagnetic", "kind_of_order_is_decided_in_this_method": false}, "notes_on_the_results": {"notes": ["Every transition is moved up by 1.79 eV, which makes the least direct gap 2.54 eV, as in HSE06. The band gap in HSE06 is 2.46 eV, and without phonons nothing is absorbed between the two.", "The transition across r²SCAN+U's least direct gap, at a point near k = (0.4, 0.36, 0.43), is weak: its Kane energy 2|p|²/m is 0.02 eV, as a mean over polarisations. Several states lie at each end, and the Kane energy is summed over those at one end. No transition at that point up to 3.0 eV higher has a mean Kane energy of 1 eV. But absorption is strong just above that gap, so the transition across the least direct gap doesn't describe the edge.", "Up to 10 eV, the mean ε₂, smoothed by 0.1 eV, has 6 peaks, of which the lowest in energy and the most prominent are 0.55 at 4.1 eV, 2.1 at 5.2 eV, 3.3 at 7.2 eV and 4.1 at 9.2 eV.", "The mean index rises by 0.5082 from 656 to 486 nm, for an Abbe number of 1.6, which doesn't count, since the crystal absorbs at or near those wavelengths.", "Sunlight (AM1.5G) offers 6.7 mA/cm² above the band gap of 2.46 eV, of which a film 500 nm thick on a mirror, with no reflection at its front, absorbs 2.1 by direct transitions. With only the radiative loss of a perfect absorber with that gap, a film's efficiency would be 4.2%. That is as uncertain as the absorption near the edge.", "The shift exceeds the gap that it corrects, so the strength of the absorption near the edge is uncertain. Where that absorption is strong, the index is uncertain too, even at long wavelengths. In a magnet one shift for all transitions is crude, and those within an ion's own shell, which colour many such crystals, are missing.", "The remaining notes are on the crystal's structure and ground state.", "The crystal's relaxation began in space group P2_1/m with 16 atoms in the primitive cell, and didn't keep that symmetry.", "The magnetic order is undecided, since the lowest states are too close to rank with confidence.", "In our tests on oxides of tetravalent or pentavalent Cr, so narrow a gap in r²SCAN with a U was typically a quarter of HSE06's. So it may be several times too narrow, though the only one that we could set against measurement was too wide."]}, "run_times": {"this_property": ["HSE06 single point with band energies (16 atoms, 30 k-points, bands at 9 k-points, spin-polarised): 2.1 min on 16 vCPUs (Intel Xeon).", "r²SCAN+U single point with independent-particle optics (16 atoms, 160 k-points, 80-point k-mesh for the optics, 132 bands, k·p interpolation between the k-points, spin-polarised): 2.1 min on 16 vCPUs (Intel Xeon).", "r²SCAN+U single point with independent-particle optics (16 atoms, 160 k-points, 1 k-point for the optics, 32 empty bands, spin-polarised): 92 s on 16 vCPUs (Intel Xeon).", "Together these used 91 vCPU-minutes."]}}